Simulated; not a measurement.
{"formula": "VSb2F8", "space_group": "C2/c", "property": "orbital make-up of the electronic states", "method": {"name": "r²SCAN+U (U = 1 eV on V), with Löwdin's projections of the states", "program": "our DFT code", "known_error": "In our tests on eleven compounds of Cr to Ni, VASP's U, which acts on other orbitals than our DFT code's, gave the d states 1 to 9 points more of the valence edge, in one made the lowest empty state another band's, and moved the d states' centre up by up to 0.4 eV and the anion's p down by up to 0.6 in the five where those were compared, while another choice of orbitals often changes a share by 10 to 60% of itself."}, "notes": ["Our DFT code projects the states on free atoms' orbitals, made orthogonal by Löwdin's method, and our own script averages over energy, so counts and shares are approximate.", "A shell's centre is the mean energy of the middle 80% of its filled states, over all its element's atoms, and its marks are the means around their 10% and 90% points. Its count includes its share of the bonds, so a formally empty shell has one too.", "What a shell has below the lowest energy that is counted, as in the 2s bands of N, O and F, is left out, so its count can be short.", "Energies are from the valence-band top, and states are counted down to −12 eV, or −17 for Sb 5s. A shell may have gaps between its marks, so its centre is a mean and needn't be a level. Weight in a distant band can pull a mark far out, and the centre too.", "The U lowers the filled states of the shell that it acts on and raises the empty ones, so these figures depend on its size.", "The shares of the highest filled and the lowest empty state are means over any states that are degenerate with them. Those within 0.3 eV can differ, since a flatter band nearby can outweigh that state.", "The rest of the states lies in shells that aren't named, such as most elements' outer s, or in no orbital, as between the atoms. Most metals' empty p shells aren't projected on, so their neighbours' counts and shares take in part of that weight.", "These states are calculated without spin–orbit coupling, which would split Sb 5p.", "The remaining notes are on the crystal's structure and ground state.", "In our tests on five chlorides and bromides, the gap in r²SCAN with a U was up to 1.5 eV too narrow. We have tested no fluoride, whose gap may be several eV too narrow.", "r²SCAN+U can choose the wrong magnetic order, or give one to a crystal that really has none."], "caution": "The crystal's structure or ground state is in some doubt; see the notes after the results.", "structure": {"cell": {"a": 11.784, "b": 8.091, "c": 10.721, "beta": 129.26}, "sites": [["V", "4e", 0, 0.0818, 0.25], ["Sb", "8f", 0.1669, 0.2112, 0.646], ["F", "8f", 0.0164, 0.0947, 0.9002], ["F", "8f", 0.0192, 0.2536, 0.4113], ["F", "8f", 0.1071, 0.393, 0.7032], ["F", "8f", 0.2238, 0.1007, 0.3803]], "relaxed_in": "r²SCAN+U (U = 1 eV on V)", "starting_structure": "a calculated one from the Alexandria database"}, "values": {"filled_shells": {"V 3d": {"electrons_per_atom": 3.4, "centre_eV": -0.71, "lower_mark_eV": -6.5, "upper_mark_eV": 0.0}, "Sb 5s": {"electrons_per_atom": 1.7, "centre_eV": -7.9, "lower_mark_eV": -11.1, "upper_mark_eV": -3.4}, "Sb 5p": {"electrons_per_atom": 1.1, "centre_eV": -6.49, "lower_mark_eV": -8.0, "upper_mark_eV": -3.4}, "F 2p": {"electrons_per_atom": 5.6, "centre_eV": -6.25, "lower_mark_eV": -8.2, "upper_mark_eV": -4.9}}, "shares_within_0.3_eV_of_the_valence_band_top_percent": {"V 3d": 92, "F 2p": 7, "Sb 5p": 1}, "shares_within_0.3_eV_of_the_conduction_band_bottom_percent": {"Sb 5p": 72, "F 2p": 12, "V 3d": 1, "the rest": 14}, "shares_of_the_highest_filled_state_percent": {"V 3d": 91, "F 2p": 9}, "shares_of_the_lowest_empty_state_percent": {"Sb 5p": 71, "F 2p": 11, "V 3d": 1, "the rest": 17}, "other_spins_edge_below_the_valence_band_top_eV": 3.24, "other_spins_edge_above_the_conduction_band_bottom_eV": 0.07, "top_and_bottom_have_opposite_spins": false}, "ground_state": {"method": "r²SCAN+U", "program": "our DFT code", "energy_above_hull_meV_per_atom": 107, "magnetic_order": "ferromagnetic", "kind_of_order_is_decided_in_this_method": false}, "notes_on_the_results": {"notes": ["The remaining notes are on the crystal's structure and ground state.", "The crystal's relaxation moved far from the starting structure.", "The magnetic order is undecided, since the lowest states are too close to rank with confidence."]}, "run_times": {"this_property": ["Our DFT code, r²SCAN+U single point with density of states (22 atoms, 4×4×4 k-mesh, 9×9×9 k-mesh for the density of states, spin-polarised): 1.9 min on 16 vCPUs (AMD EPYC)."]}}